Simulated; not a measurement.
{"material": "amorphous Zr₄₁Be₂₃Ti₁₄Cu₁₂Ni₁₀", "nominal_atomic_percent": {"Be": 23.0, "Cu": 12.0, "Ni": 10.0, "Ti": 14.0, "Zr": 41.0}, "how_its_cells_were_made": "The learned potential PET-MAD-S 1.6 cooled 6 melts of about 100 atoms (starting temperature 3200 to 3700 K) at 87 to 100 K/ps, with its pressure corrected to DFT's, to 45% of their starting temperature, and then to 300 K in a few ps. VASP, in r²SCAN at one k-point, without spin, then relaxed each glass's atoms and volume at 0 K. So fast a quench leaves more disorder than a real glass has, and the composition may really crystallise or unmix.", "cell": "Number 6 of 6. One cell's values scatter about the glass's.", "atoms_in_the_cell": {"Be": 23, "Cu": 12, "Ni": 10, "Ti": 14, "Zr": 41}, "structure": {"method": "A learned potential's quench, relaxed in r²SCAN by VASP.", "cubic_cell_side_angstrom": 11.788, "positions_angstrom": {"Be": [[1.8, 4.02, 6.63], [8.64, 0.28, 1.02], [2.51, 0.15, 3.92], [2.76, 7.66, 6.38], [11.13, 5.68, 5.55], [0.6, 10.91, 7.08], [7.52, 10.3, 2.24], [4.23, 3.23, 4.29], [4.79, 7.87, 1.99], [1.43, 6.18, 5.88], [6.6, 0.81, 10.19], [2.45, 8.69, 10.64], [2.76, 0.09, 1.63], [3.13, 3.64, 8.72], [5.42, 6.72, 3.75], [3.03, 9.07, 1.16], [0.32, 5.37, 7.44], [10.06, 11.04, 11.28], [4.11, 5.04, 3.21], [4.73, 8.27, 5.23], [11.24, 9.5, 8.01], [7.14, 9.36, 7.49], [9.55, 7.22, 5.26]], "Cu": [[7.97, 5.23, 8.55], [4.07, 11.28, 8.0], [6.98, 5.49, 10.9], [3.86, 3.13, 6.67], [5.37, 10.08, 6.4], [7.11, 2.92, 9.65], [8.81, 1.03, 10.47], [2.3, 2.24, 4.88], [4.02, 1.36, 3.08], [0.59, 0.1, 5.06], [9.12, 9.14, 6.52], [11.56, 5.86, 9.89]], "Ni": [[2.55, 5.63, 7.88], [10.26, 4.44, 7.95], [6.56, 8.52, 3.34], [10.75, 11.27, 1.57], [7.93, 4.8, 1.4], [9.84, 6.19, 1.06], [11.56, 9.37, 10.16], [6.14, 10.39, 9.09], [5.5, 3.16, 2.06], [5.49, 9.75, 1.1]], "Ti": [[2.51, 5.6, 10.49], [9.48, 9.21, 3.75], [4.7, 1.7, 8.77], [5.6, 5.5, 1.36], [8.13, 6.52, 3.41], [2.84, 6.1, 1.42], [10.03, 9.07, 1.11], [11.53, 0.42, 9.27], [9.38, 2.24, 8.22], [8.47, 2.09, 5.49], [7.14, 7.71, 9.33], [7.54, 2.58, 0.59], [8.87, 4.8, 5.81], [1.91, 10.49, 8.98]], "Zr": [[6.68, 4.21, 4.05], [1.45, 4.61, 3.81], [10.94, 1.73, 0.17], [1.24, 7.66, 8.54], [11.3, 2.85, 5.86], [2.61, 7.66, 3.74], [1.88, 1.29, 7.4], [9.78, 3.81, 3.08], [0.62, 1.66, 2.82], [7.44, 7.65, 0.99], [4.43, 8.42, 8.27], [2.28, 1.53, 10.68], [10.11, 11.67, 6.44], [4.1, 5.57, 5.76], [5.17, 5.49, 8.71], [11.15, 6.93, 3.11], [0.97, 10.81, 0.01], [9.13, 10.37, 9.0], [7.15, 0.41, 7.61], [0.48, 3.43, 9.25], [9.71, 0.46, 3.5], [9.39, 4.3, 10.72], [0.07, 8.54, 5.68], [5.16, 0.89, 0.63], [4.53, 10.34, 3.28], [0.8, 9.96, 2.96], [6.51, 3.38, 7.04], [2.94, 3.23, 1.55], [7.33, 10.24, 11.28], [9.9, 7.01, 7.82], [6.78, 1.04, 3.12], [0.71, 7.57, 0.31], [2.72, 10.14, 5.81], [0.26, 4.56, 0.76], [7.36, 10.44, 4.94], [4.14, 10.7, 10.82], [4.71, 7.55, 11.18], [4.88, 0.88, 5.64], [6.94, 7.06, 6.19], [9.55, 7.71, 10.67], [4.74, 3.66, 10.99]]}}, "density": {"method": "The volume that VASP's r²SCAN gave after the learned potential's quench.", "known_error": "Against 31 measured amorphous metals it was 3% high on average, and its root-mean-square error in a change was 9%.", "g_per_cm3": 6.05}, "resistivity": {"method": "Calculated by the Kubo–Greenwood formula, in r²SCAN without spin, by our plane-wave PAW DFT code, at 500 eV on a shifted 3×3×3 mesh. The formula's delta function is broadened to a half-width of 0.1 eV at 1/e of its height. The conductivity is averaged over the axes. The structure is VASP's relaxed one, with no thermal motion, so the temperature enters only by the Fermi function. Spin–orbit coupling, localisation beyond the cell, and a real sample's impurities, voids and surfaces are left out.", "known_error": "It narrowly missed our bar on 93 measured amorphous metals with under 40% of Mn, Fe and Co. It was about 10% low on average, and the root-mean-square error of the logarithm was 26% (32% among films), against 53% for one constant. By a split made afterwards, the 71 that are based on transition metals give 21% against 28%, with 83% of clearly different pairs in the right order, where our bar is 85%. All ten that measure over 300 µΩ cm came out at 0.4 to 0.7 of that. Only one of the 93 held nitrogen, and none was a boride or phosphide of an early transition metal.", "cautions": ["Some of these results are doubtful; see the notes after them."], "at_300_k_microohm_cm": 175.0, "at_other_broadenings_microohm_cm": {"0.05 eV": 182.0, "0.2 eV": 172.0, "0.4 eV": 168.0}, "notes_on_the_results": {"cautions": ["In this cell, the program found no broadening at which the conductivity is level at 300 K.", "Among the checked alloys that were calculated at 100 to 200 µΩ cm, one constant did as well as this method (22%), so a small difference from another such alloy may not be real."]}}, "density_of_states": {"method": "Our sums over the same levels, in r²SCAN without spin, by our plane-wave PAW DFT code, each broadened by exp(−x²/s²) with s = 0.15 eV, and counting both spins.", "known_error": "It wasn't checked against measurements. A measured Sommerfeld coefficient is larger than the bare one, by the electrons' coupling to vibrations and spins.", "at_the_fermi_level_per_ev_and_atom": 0.84}, "run_times": ["r²SCAN ground state and Kubo–Greenwood sums in our DFT code (100 atoms): 262 s on 16 vCPUs (AMD EPYC)."]}